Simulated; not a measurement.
{"formula": "K3VO3Se", "space_group": "P2_1/m", "property": "electric field gradients and quadrupole couplings", "method": {"name": "r²SCAN", "program": "dft", "known_error": "In our tests on 74 crystals, 83 quadrupole couplings of various elements lay typically 10% from the measured ones, and within 25% four times in five, though small ones can be far off."}, "notes": ["The gradients are for atoms at rest. Vzz is the tensor's principal value of largest size. A coupling is the size of eQVzz/h, for the isotope's tabulated quadrupole moment Q (Stone, IAEA, INDC(NDS)-0833, 2021). A site's number counts its element's sites in the structure's order.", "The remaining notes are on the crystal's structure and ground state.", "In a chromate or an alkali metal's vanadate, the gap in r²SCAN can be too wide, as four were by 15 to 23% in our tests."], "caution": "Some of these results are doubtful; see the notes after them.", "values": {"sites": {"K1": {"Vzz_1e21_V_per_m2": 1.68, "asymmetry": 0.66, "isotope": "39K", "quadrupole_coupling_size_MHz": 2.45, "highest_NQR_line_MHz": 1.31}, "K2": {"Vzz_1e21_V_per_m2": 2.77, "asymmetry": 0.64, "isotope": "39K", "quadrupole_coupling_size_MHz": 4.04, "highest_NQR_line_MHz": 2.15}, "K3": {"Vzz_1e21_V_per_m2": -1.06, "asymmetry": 0.23, "isotope": "39K", "quadrupole_coupling_size_MHz": 1.54, "highest_NQR_line_MHz": 0.778}, "V": {"Vzz_1e21_V_per_m2": 6.38, "asymmetry": 0.09, "Vzz_axis": "at 72° to its shortest bond (to O)", "isotope": "51V", "quadrupole_coupling_size_MHz": 8.02, "highest_NQR_line_MHz": 1.72}, "O1": {"Vzz_1e21_V_per_m2": 2.25, "asymmetry": 0.72, "isotope": "17O", "quadrupole_coupling_size_MHz": 1.39, "highest_NQR_line_MHz": 0.386}, "O2": {"Vzz_1e21_V_per_m2": 2.24, "asymmetry": 0.84, "isotope": "17O", "quadrupole_coupling_size_MHz": 1.39, "highest_NQR_line_MHz": 0.377}, "Se": {"Vzz_1e21_V_per_m2": 11.4, "asymmetry": 0.13}}}, "structure": {"cell": {"a": 6.875, "b": 5.905, "c": 8.976, "beta": 105}, "sites": [["K", "2e", 0.1852, 0.25, 0.0313], ["K", "2e", 0.2792, 0.25, 0.4813], ["K", "2e", 0.7385, 0.25, 0.2315], ["V", "2e", 0.8056, 0.25, 0.7104], ["O", "2e", 0.6964, 0.25, 0.5187], ["O", "4f", 0.0531, 0.5163, 0.2359], ["Se", "2e", 0.549, 0.25, 0.844]], "relaxed_in": "r²SCAN", "starting_structure": "a calculated one from the Open Quantum Materials Database"}, "ground_state": {"method": "r²SCAN", "program": "dft", "energy_above_hull_meV_per_atom": 0, "magnetic_order": "none"}, "notes_on_the_results": {"notes": ["By Löwdin's projections, V's d orbitals hold 3.42 electrons, and dxy + dx²−y² − (dxz + dyz)/2 − dz² is +0.01, with z along the axis of Vzz. These counts move charge from anions to cations, so they compare only between sites with like neighbours, and to about 0.03 electron. A positive imbalance makes Vzz more positive, but uneven p orbitals, which aren't counted, often outweigh it.", "Where the asymmetry is near 1, Vzz's sign and axis say little."]}, "run_times": {"this_property": ["r²SCAN single point with electric field gradients (16 atoms, 120 k-points): 6 s on 16 vCPUs (Intel Xeon).", "r²SCAN single point (16 atoms, 120 k-points): 12 s on 16 vCPUs (Intel Xeon).", "Together these used 4.8 vCPU-minutes."]}}